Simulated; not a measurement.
{"title": "Dissociative adsorption, on bare Al(111): RuO₄ dissociates at its bond to O", "sort": "dissociative adsorption", "process": "Steps of this sort occur in chemical vapour and atomic layer deposition. These molecules and this surface are one of many combinations that were calculated for comparison, and need not be a working process.", "equation": "RuO₄ → RuO₃* + O*", "notation": "A star marks what is bound to the surface.", "surface": "bare Al(111)", "molecules": ["RuO₄, ruthenium tetroxide"], "series": [{"series": "on several surfaces: RuO₄ dissociates at its bond to O", "what_changes": "the surface", "here": "bare Al(111)"}], "method": {"slab": "The slab was cut from the bulk crystal, with 4 atomic layers. The lowest 2 are held at the bulk's places. The cell has r²SCAN+rVV10's own lattice constants. For this record DFT relaxed all but the 32 held atoms of the slab's 64 (Al₆₄), in a periodic cell of 11.28 by 11.28 Å at 120° (1.10 nm²) that is 27.5 Å high.", "dft": "Plane-wave PAW DFT in our DFT code, with a cutoff of 540 eV (around which the plane waves fade out), a 3×3 mesh of k-points centred on Γ, Gaussian smearing of 0.2 eV and a dipole correction. Each gas is one molecule in a box, at the same cutoff. Structures were converged on r²SCAN+rVV10's own forces, to 0.03 eV/Å unless a doubt says otherwise, by our optimiser, in which a learned potential only chooses the next point. Each energy is then a single point with a search for lower electronic states, magnetic ones included. The values in rev-vdW-DF2 and RPBE are such single points on r²SCAN+rVV10's structures, and not those methods' own minima or saddles. RPBE has no dispersion term, so can put a state that dispersion binds, as it does a large adsorbed molecule, far too high. The values on a finer k-mesh are single points on the same structures. VASP 6.6.1 repeated r²SCAN+rVV10's single points, with its own PAW datasets and a cutoff of 600 eV.", "search": "Paths were searched with the potential PET-MAD (PET-MAD-S 1.6, learned from r²SCAN without spin), with D3(BJ) added. From 6 choices of reacting atoms it relaxed 216 poses with the bonds half made, tried to climb from 36 of them to saddles, and drove the bonds from 20 other starts, and found 33 paths, repeats included. The choices were of these sorts: over one Al atom; with the molecule's Ru brought to an Al atom bonded to nine Al, and its O to an Al atom bonded to nine Al; with only the ligand brought to an Al atom bonded to nine Al. A second learned potential made 170 further searches for saddles and relaxed 200 poses of the adsorbed gas. 6 of the lowest paths were then tried in DFT. The record gives one that runs downhill from the gas if there is one, and otherwise the lowest, preferring those without side reactions. Each saddle has a negative curvature in DFT, and was followed down on both sides. A lower path, or another reaction altogether, may exist. Any barrier between the gas and the path's start wasn't searched for in DFT.", "zero_point_terms": "They are harmonic, from the vibrations of 6 atoms at and around the reacting bonds, with all the others held. Each is for r²SCAN+rVV10's own states, and needn't suit a method whose value is between others.", "warnings": "The optimiser's points go through the program's interface for dynamics, which can warn of a trajectory's energy whenever the search jumps to an unrelated structure. A real change of electronic state at a given structure shows against its single point, and is then listed as a doubt."}, "known_errors": ["This sort of step missed our check against measurements. Against 10 barriers from the gas to the dissociation of H₂, CH₄ and NH₃ on elemental metals, derived from experiments, r²SCAN+rVV10 was off by 0.34 eV on average (55% of their mean size), and too low in 9. Of 24 differences over 0.3 eV between those cases, r²SCAN+rVV10 had the right sign in 24, and was off by 0.26 eV (35%) on average. Most of the references are for a rigid face, where ours relaxes. That of H₂ on Ru is on the way in from the gas, where ours is a later saddle. No precursor was checked.", "In 97 random steps of this kind, searched with one potential, a second search with twice the tries found a path more than 0.1 eV lower, or one with no barrier, in 16, where barriers averaged 0.9 eV. Three slower ones hadn't ended, and neither search can find a mechanism that wasn't among its routes.", "On our structures, mostly of non-metals, VASP's single points repeated 133 of r²SCAN+rVV10's barriers to 0.008 eV on average (1% of their mean size), and 159 reaction energies to 0.012 eV (1%). A finer k-mesh moved such values by under 0.01 eV on average (under 1%), and by 0.17 eV at most.", "Energies are electronic ones, extrapolated to no smearing, with no zero-point, thermal or entropy terms and no spin–orbit coupling. They hold for this slab and coverage, and the slab's size wasn't varied for this case."], "doubts": ["Some of these results are doubtful; see the notes after them."], "reacting_bonds": {"site_and_mechanism": "over one Al atom", "bonds_to_break": ["Ru65–O67"], "pairs_that_the_search_drew_together": ["Ru65–Al51", "O67–Al51"]}, "outcome": "One saddle was found on the path.", "values": [{"quantity": "barrier, for a later part of the step, with further reactions", "definition": "The energy of the saddle less that of the path's start. It isn't that of the equation as written, since other bonds have changed too (in the path's start, Al50–O66, Al52–Ru65, Al55–Ru65, Al55–O66, Al55–O69, Al56–Ru65, Al56–O69, Al62–O68 and 2 more formed, and Ru65–O66, Ru65–O68 and Ru65–O69 parted).", "eV": {"r²SCAN+rVV10": 0.57, "rev-vdW-DF2": 0.76, "RPBE": 0.84, "r²SCAN+rVV10 on a finer k-mesh": 0.57, "r²SCAN+rVV10 in VASP": 0.55}, "agreement": "The slab's 2 methods with dispersion span 0.19 eV, or 33% of r²SCAN+rVV10's value.", "zero_point_term_to_add_eV": {"r²SCAN+rVV10": -0.05}}, {"quantity": "saddle's energy from the gas, for a later part of the step", "definition": "The energy of the saddle less that of the reactants apart. It's negative where the saddle lies below the gas's level.", "eV": {"r²SCAN+rVV10": -9.46, "rev-vdW-DF2": -8.67, "RPBE": -6.54, "r²SCAN+rVV10 on a finer k-mesh": -9.45, "r²SCAN+rVV10 in VASP": -9.53}, "agreement": "The slab's 2 methods with dispersion agree on the sign, and span 0.79 eV, or 8% of r²SCAN+rVV10's value. RPBE, without dispersion, has the same sign as r²SCAN+rVV10.", "zero_point_term_to_add_eV": {"r²SCAN+rVV10": -0.01}}, {"quantity": "reverse barrier, for a part of the step, with further reactions", "definition": "The energy of the saddle less that of the path's end. It isn't that of the equation as written, since other bonds have changed too (in the path's end, Al50–Ru65, Al50–O66, Al51–O69, Al55–O66, Al55–O69, Al56–O69, Al62–Ru65, Al62–O68 and 1 more formed, and Ru65–O66, Ru65–O68 and Ru65–O69 parted).", "eV": {"r²SCAN+rVV10": 1.59, "rev-vdW-DF2": 1.56, "RPBE": 1.5, "r²SCAN+rVV10 on a finer k-mesh": 1.58, "r²SCAN+rVV10 in VASP": 1.6}, "agreement": "The slab's 2 methods with dispersion span 0.03 eV, or 2% of r²SCAN+rVV10's value.", "zero_point_term_to_add_eV": {"r²SCAN+rVV10": -0.03}}, {"quantity": "reaction energy, with further reactions", "definition": "The energy of the path's end less that of the reactants apart. It's negative where the step releases energy. The product is the minimum in which this path ends, and may not be the lowest. It isn't that of the equation as written, since other bonds have changed too (in the path's end, Al50–Ru65, Al50–O66, Al51–O69, Al55–O66, Al55–O69, Al56–O69, Al62–Ru65, Al62–O68 and 1 more formed, and Ru65–O66, Ru65–O68 and Ru65–O69 parted).", "eV": {"r²SCAN+rVV10": -11.05, "rev-vdW-DF2": -10.23, "RPBE": -8.04, "r²SCAN+rVV10 on a finer k-mesh": -11.03, "r²SCAN+rVV10 in VASP": -11.13}, "agreement": "The slab's 2 methods with dispersion agree on the sign, and span 0.82 eV, or 7% of r²SCAN+rVV10's value. RPBE, without dispersion, has the same sign as r²SCAN+rVV10.", "zero_point_term_to_add_eV": {"r²SCAN+rVV10": 0.03}}], "notes": ["In the potential, 9 of the 33 paths that were found reached the product with no saddle.", "No rate is given, since the barrier or the vibrations that were calculated don't support one."], "states": {"about": "All of these are r²SCAN+rVV10's, unless a key names another method. An atom's number is its place in the cell, and a bonded neighbour is any atom within about 1.3 times the sum of the covalent radii, which at a saddle can be a mere contact. Energies count from the surface before the step, with any arriving gas far away. An imaginary wavenumber is from DFT's curvature along a direction that the optimiser's model gave, so its size is a lower limit. Bader's charges are left out where their basins were doubtful, and on a slab with covalent bonds between like atoms, where their signs can mislead. Löwdin's are on another scale, and are too positive by the electrons that their orbitals miss, as their mean shows. Where a molecule has no bound empty level, its LUMO is a state of its box. The dipole is the whole cell's, and is positive where its positive end is on top.", "in_order": [{"state": "the surface before the step", "is": "a minimum", "bonded_neighbours_Å": {"Al51": "9 Al at 2.82 to 2.83"}, "loewdin_charges_e": {"Al51": 0.05, "mean of all atoms": 0.05}, "work_function_eV": 4.14, "dipole_e_Å": 0.0}, {"state": "the arriving gas", "is": "a molecule of RuO₄", "lengths_Å": {"Ru65–O67": 1.68}, "bonded_neighbours_Å": {"Ru65": "O69 1.68, O66 1.68, O68 1.68, O67 1.68", "O67": "Ru65 1.68"}, "bader_charges_e": {"Ru65": 2.42, "O67": -0.61}, "loewdin_charges_e": {"Ru65": 1.99, "O67": -0.44, "mean of all atoms": 0.05}, "homo_lumo_gap_eV": {"r²SCAN+rVV10": 3.5}}, {"state": "the path's start", "is": "a minimum", "energy_eV": -10.04, "lengths_Å": {"Ru65–O67": 2.21, "Ru65–Al51": 2.2, "O67–Al51": 3.18}, "bonded_neighbours_Å": {"Al51": "Ru65 2.20, Al39 2.47, Al35 2.47, Al34 2.48, Al52 2.89, Al56 2.89, Al62 3.02, Al50 3.02", "Ru65": "O68 2.14, O66 2.14, O69 2.21, O67 2.21, Al51 2.20, Al52 2.94, Al56 2.94, Al55 2.94, Al63 2.94", "O67": "Al52 1.77, Al63 1.79, Ru65 2.21"}, "loewdin_charges_e": {"Al51": -0.04, "Ru65": 0.66, "O67": -0.79, "mean of all atoms": 0.05}, "work_function_eV": 4.31, "dipole_e_Å": -0.11, "other_bonds_since_the_reactants": "Al50–O66, Al52–Ru65, Al52–O67, Al55–Ru65, Al55–O66, Al55–O69, Al56–Ru65, Al56–O69 and 4 more formed, and Al35–Al63, Al38–Al55, Al39–Al55, Al43–Al55, Al46–Al63, Al47–Al63, Ru65–O66, Ru65–O68 and 1 more parted"}, {"state": "the saddle", "is": "a saddle", "energy_eV": -9.46, "lengths_Å": {"Ru65–O67": 2.42, "Ru65–Al51": 2.25, "O67–Al51": 1.98}, "imaginary_wavenumber_per_cm": 111, "bonded_neighbours_Å": {"Al51": "O67 1.98, O69 2.04, Ru65 2.25, Al35 2.53, Al39 2.56, Al52 2.70, Al56 2.71, Al34 2.78, Al63 3.13", "Ru65": "O66 2.09, O68 2.13, O69 2.20, Al51 2.25, Al50 2.54, Al62 2.61, Al55 3.01, Al63 3.09", "O67": "Al52 1.81, Al63 1.84, Al51 1.98"}, "loewdin_charges_e": {"Al51": 0.41, "Ru65": 0.58, "O67": -0.8, "mean of all atoms": 0.05}, "work_function_eV": 4.2, "dipole_e_Å": -0.05, "other_bonds_since_the_reactants": "Al50–Ru65, Al50–O66, Al51–O69, Al52–O67, Al55–Ru65, Al55–O66, Al55–O69, Al56–O69 and 5 more formed, and Ru65–O66 and Ru65–O68 lengthened by over a fifth, and Al35–Al63, Al39–Al55, Al50–Al51 and Ru65–O69 parted"}, {"state": "the path's end", "is": "a minimum", "energy_eV": -11.05, "lengths_Å": {"Ru65–O67": 3.24, "Ru65–Al51": 2.32, "O67–Al51": 1.83}, "bonded_neighbours_Å": {"Al51": "O69 1.83, O67 1.83, Ru65 2.32, 9 Al at 2.90 to 3.13", "Ru65": "O68 2.16, O66 2.16, Al51 2.32, Al50 2.34, Al62 2.34", "O67": "Al52 1.78, Al51 1.83, Al63 1.84"}, "loewdin_charges_e": {"Al51": 0.73, "Ru65": 0.27, "O67": -0.81, "mean of all atoms": 0.05}, "work_function_eV": 4.1, "dipole_e_Å": 0.0, "other_bonds_since_the_reactants": "Al50–Ru65, Al50–O66, Al51–O69, Al52–O67, Al55–O66, Al55–O69, Al56–O69, Al62–Ru65 and 3 more formed, and Al35–Al63, Al39–Al55, Ru65–O66, Ru65–O68 and Ru65–O69 parted"}]}, "structures": {"about": "Positions in Å of the reacting groups and the atoms that hold them, with the vacuum along +z. The slab is periodic in its plane, so two bonded atoms may be printed a cell apart. The minima and saddles are r²SCAN+rVV10's.", "the path's start": "Al50 4.25 -0.84 13.09; Al51 2.82 1.65 12.16; Al52 1.43 4.02 13.07; Al55 5.70 1.57 13.82; Al56 4.21 4.02 13.07; Al62 1.39 -0.84 13.09; Al63 -0.07 1.56 13.82; Ru65 2.82 1.77 14.35; O66 4.46 0.39 14.37; O67 0.94 2.93 14.38; O68 1.18 0.39 14.37; O69 4.69 2.93 14.38", "the saddle": "Al50 4.22 -0.90 13.14; Al51 2.77 2.12 12.41; Al52 1.24 4.28 12.93; Al55 5.74 1.50 13.45; Al56 4.39 4.23 12.95; Al62 1.48 -0.90 13.12; Al63 -0.04 1.40 13.57; Ru65 2.92 0.93 14.31; O66 4.87 0.20 14.40; O67 1.33 2.63 13.66; O68 0.94 0.16 14.46; O69 4.26 2.58 13.73", "the path's end": "Al50 4.46 -0.93 12.93; Al51 2.82 1.74 12.99; Al52 1.30 4.27 12.80; Al55 5.74 1.54 13.50; Al56 4.34 4.27 12.80; Al62 1.18 -0.93 12.94; Al63 -0.10 1.53 13.51; Ru65 2.82 -0.10 14.39; O66 4.97 0.15 14.32; O67 1.35 2.66 13.56; O68 0.68 0.15 14.33; O69 4.29 2.66 13.56"}, "notes_on_the_results": {"doubts": ["At the path's start Ru65–O67 parted already. No saddle was located for that, and one may lie higher.", "By the path's start, Al50–O66, Al52–Ru65, Al55–Ru65, Al55–O66, Al55–O69, Al56–Ru65, Al56–O69, Al62–O68 and 2 more formed, and Ru65–O66, Ru65–O68 and Ru65–O69 parted too. The equation doesn't show that, and the energies include it.", "By the path's end, Al50–Ru65, Al51–O69 and Al62–Ru65 formed too. The equation doesn't show that, and the energies include it.", "Another proposed path, which might be lower, came to nothing in DFT. It reacted in another way first."]}, "run_times": ["search for the step's paths with the learned potential PET-MAD and D3(BJ) (69 atoms): 1,896 s on 16 vCPUs (AMD EPYC).", "first guesses at the step's saddles with the learned potential PET-MAD and D3(BJ) (69 atoms): 268 s on 16 vCPUs (AMD EPYC).", "searches for saddles and their ends with a learned potential, and not DFT, 3 runs (69 atoms): 34 to 50 s each on one shared H100.", "relaxations with a learned potential, and not DFT, 2 runs (69 atoms): 51 to 61 s each on one shared H100.", "checks of the proposed structures with the learned potential PET-MAD and D3(BJ), 2 runs (69 atoms): 13 to 149 s each on 8 vCPUs (AMD EPYC, Intel Xeon).", "r²SCAN+rVV10 relaxation in our DFT code, with the learned potential PET-MAD choosing the steps, 11 runs (64 to 69 atoms): 46 to 617 s each on 16 vCPUs (AMD EPYC, AMD EPYC 9755, Intel Xeon).", "r²SCAN+rVV10 single point in our DFT code, with a search for lower electronic states, 15 runs (64 to 69 atoms): 150 to 738 s each on 16 vCPUs (AMD EPYC, AMD EPYC 9755, Intel Xeon).", "r²SCAN+rVV10 relaxation of a molecule in our DFT code, with the learned potential PET-MAD choosing the steps (5 atoms): 27 s on 8 vCPUs (AMD EPYC).", "r²SCAN+rVV10 single point of a molecule in our DFT code, with a search for lower electronic states, 2 runs (5 atoms): 46 to 106 s each on 8 vCPUs (AMD EPYC, Intel Xeon).", "r²SCAN+rVV10 search for saddles and their ends in our DFT code, with the learned potential PET-MAD choosing the steps (69 atoms): 5,509 s on 16 vCPUs (Intel Xeon).", "search for the lowest product with the learned potential PET-MAD and D3(BJ) (69 atoms): 426 s on 16 vCPUs (AMD EPYC).", "rev-vdW-DF2 single point of a molecule in our DFT code, with a search for lower electronic states (5 atoms): 16 s on 8 vCPUs (AMD EPYC).", "RPBE single point of a molecule in our DFT code, with a search for lower electronic states (5 atoms): 10 s on 8 vCPUs (AMD EPYC).", "rev-vdW-DF2 single point in our DFT code, with a search for lower electronic states (64 atoms): 119 s on 16 vCPUs (AMD EPYC).", "RPBE single point in our DFT code, with a search for lower electronic states (64 atoms): 81 s on 16 vCPUs (AMD EPYC).", "rev-vdW-DF2 single points on 3 structures in our DFT code, with a search for lower electronic states (69 atoms): 2,702 s on 16 vCPUs (Intel Xeon).", "RPBE single points on 3 structures in our DFT code, with a search for lower electronic states (69 atoms): 289 s on 16 vCPUs (AMD EPYC).", "r²SCAN+rVV10 single points on 3 structures in our DFT code, with a search for lower electronic states (69 atoms): 1,604 s on 16 vCPUs (AMD EPYC).", "r²SCAN+rVV10 force constants by finite differences in our DFT code, 4 runs (64 to 69 atoms): 88 to 2,109 s each on 16 vCPUs (AMD EPYC, Intel Xeon).", "r²SCAN+rVV10 force constants by finite differences in our DFT code (5 atoms): 113 s on 8 vCPUs (AMD EPYC)."]}